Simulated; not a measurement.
{"material": "amorphous Fe₇₀B₁₇Si₁₃", "nominal_atomic_percent": {"B": 17.0, "Fe": 70.0, "Si": 13.0}, "how_its_cells_were_made": "The learned potential PET-OMat-S 1.0 cooled 4 melts of about 100 atoms (starting temperature 2300 to 2500 K) at 64 to 69 K/ps, with its pressure corrected to DFT's, to 45% of their starting temperature, and then to 300 K in a few ps. VASP, in r²SCAN at one k-point, with collinear spin from a ferromagnetic start, then relaxed each glass's atoms and volume at 0 K. So fast a quench leaves more disorder than a real glass has, and the composition may really crystallise or unmix.", "cell": "Number 4 of 4. One cell's values scatter about the glass's.", "atoms_in_the_cell": {"B": 18, "Fe": 72, "Si": 13}, "structure": {"method": "A learned potential's quench, relaxed in r²SCAN by VASP.", "cubic_cell_side_angstrom": 10.323, "positions_angstrom": {"B": [[1.77, 9.75, 0.84], [7.23, 0.76, 2.17], [7.12, 4.01, 7.35], [8.62, 3.16, 1.2], [2.18, 2.68, 2.65], [3.58, 3.61, 7.6], [8.27, 1.29, 0.78], [9.99, 3.21, 6.1], [7.53, 9.13, 5.94], [7.16, 3.57, 4.29], [1.27, 4.25, 3.06], [0.7, 7.41, 3.94], [5.25, 6.46, 6.58], [5.39, 5.78, 2.26], [0.77, 1.79, 9.85], [5.7, 2.79, 9.98], [6.79, 2.78, 5.93], [8.67, 8.28, 9.76]], "Fe": [[9.04, 10.3, 9.18], [0.6, 5.05, 5.08], [9.0, 0.11, 6.66], [3.08, 9.27, 7.54], [8.06, 9.45, 1.18], [5.1, 0.86, 0.63], [5.25, 4.94, 8.22], [5.16, 4.84, 0.41], [1.43, 3.56, 9.2], [7.46, 8.07, 3.24], [9.69, 4.74, 0.35], [3.35, 5.22, 6.29], [5.8, 9.2, 4.76], [1.64, 9.07, 4.54], [9.92, 8.88, 2.82], [5.88, 4.63, 5.8], [2.38, 1.58, 0.74], [2.88, 1.48, 7.6], [1.18, 10.27, 9.12], [5.75, 9.85, 2.52], [2.34, 1.13, 5.17], [5.16, 0.29, 8.29], [2.5, 8.08, 9.87], [0.3, 1.76, 7.59], [1.44, 7.3, 6.05], [9.53, 8.49, 5.36], [9.14, 4.15, 3.08], [7.3, 5.99, 7.57], [4.74, 7.66, 3.11], [1.54, 0.58, 2.76], [10.28, 0.47, 0.89], [6.35, 1.66, 3.95], [9.6, 4.29, 7.86], [8.37, 4.52, 5.67], [0.59, 2.66, 4.24], [3.54, 6.49, 1.27], [2.3, 4.42, 1.19], [6.67, 0.68, 6.36], [0.3, 8.18, 8.23], [6.99, 1.24, 9.43], [8.61, 2.12, 5.02], [3.16, 5.31, 9.29], [6.18, 7.42, 1.21], [7.39, 3.87, 9.43], [1.23, 5.69, 7.81], [0.43, 2.89, 1.51], [6.96, 5.59, 3.63], [9.09, 1.5, 2.71], [4.43, 2.62, 5.71], [5.61, 2.62, 7.8], [8.69, 6.92, 1.33], [6.66, 2.6, 1.5], [7.98, 10.17, 4.14], [1.75, 3.43, 6.52], [4.0, 1.61, 3.2], [3.78, 2.8, 9.46], [0.16, 8.39, 0.42], [7.36, 4.89, 1.48], [3.02, 3.82, 4.23], [5.37, 3.8, 3.2], [9.29, 2.48, 9.69], [2.4, 6.22, 3.8], [9.17, 6.47, 4.06], [8.15, 8.29, 7.69], [0.53, 6.07, 2.28], [8.25, 2.3, 7.46], [2.05, 8.23, 2.24], [4.92, 7.31, 9.39], [7.15, 7.1, 5.52], [3.86, 7.92, 5.49], [5.67, 8.47, 7.17], [9.24, 6.43, 9.12]], "Si": [[4.62, 5.79, 4.36], [4.18, 2.98, 1.4], [9.49, 6.46, 6.67], [4.37, 0.16, 6.01], [10.27, 0.4, 4.54], [3.38, 0.0, 9.66], [3.31, 7.04, 7.69], [7.03, 6.18, 9.81], [4.23, 8.81, 1.04], [3.62, 9.69, 3.62], [1.17, 6.21, 10.25], [1.01, 9.9, 6.69], [6.63, 9.1, 9.51]]}}, "density": {"method": "The volume that VASP's r²SCAN gave after the learned potential's quench.", "known_error": "Against 31 measured amorphous metals it was 3% high on average, and its root-mean-square error in a change was 9%.", "g_per_cm3": 6.91}}